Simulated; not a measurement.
{"formula": "SrPt(BO3)2", "space_group": "R-3", "property": "band gap", "method": {"name": "HSE06, without phonons or spin–orbit coupling, but for the values that name the coupling", "program": "dft", "known_error": "We have no test on such crystals, and in our tests on nine compounds of Pd, Pt or Ir without moments, none an oxide, fluoride or chloride, HSE06 missed the measured gap by 0.3 eV on average, either way."}, "notes": ["If this gap lies between the filled and the empty d levels of Pt, excitations within that shell can absorb light far below it.", "The change that spin–orbit coupling makes to the gap is from HSE06 made self-consistent with it.", "Coordinates of k are in the reciprocal axes of the conventional cell."], "structure": {"cell": {"a": 4.86, "c": 16.907}, "sites": [["Sr", "3a", 0, 0, 0], ["Pt", "3b", 0, 0, 0.5], ["B", "6c", 0, 0, 0.23], ["O", "18f", 0.0338, 0.405, 0.9023]], "relaxed_in": "r²SCAN", "starting_structure": "a calculated one, made by putting other elements into a structure from the Materials Project or the Crystallography Open Database and relaxing it with the learned potential PET-OMat"}, "values": {"band_gap_eV": 4.05, "gap_type": "indirect", "valence_top_at": "zone-boundary point k = (0.5, 0, 0.5)", "conduction_bottom_at": "zone-boundary point k = (0, 0.5, 1)", "least_direct_gap_eV": 4.23, "least_direct_gap_at": "zone-boundary point k = (0.5, 0, 0.5)", "band_gap_with_spin_orbit_eV": 4.03, "least_direct_gap_with_spin_orbit_eV": 4.2}, "ground_state": {"method": "r²SCAN", "program": "dft", "energy_above_hull_meV_per_atom": 17, "band_gap_eV": 2.71, "band_gap_with_spin_orbit_eV": 2.67, "magnetic_order": "none"}, "run_times": {"this_property": ["HSE06 single point with band energies, 2 runs (10 atoms): 8 s (81 k-points, bands at 3 k-points) and 9 s (36 k-points, bands at 1 k-point) on 16 vCPUs (AMD EPYC).", "HSE06+SOC single point with band energies (10 atoms, 36 k-points, bands at 1 k-point): 29 s on 16 vCPUs (AMD EPYC).", "Together these used 12 vCPU-minutes."]}}